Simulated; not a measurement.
{"formula": "SiPN3", "space_group": "P2_1", "property": "refractive index and optical absorption", "method": {"name": "r²SCAN by independent particles, moved to HSE06's gap, without excitons, local fields, phonons or spin–orbit coupling", "program": "dft", "known_error": "In our tests on 54 crystals with direct gaps over 1.2 eV, it missed the refractive index measured below the gap by 3% on average, while Abbe numbers were about a quarter too high, and absorption near the edge was often only half the measured."}, "notes": ["Coordinates of k are in the reciprocal axes of the conventional cell.", "The remaining notes are on the crystal's structure and ground state.", "The gap in r²SCAN is typically 20 to 30% too narrow, by our tests."], "values": {"refractive_index_at_long_wavelengths": 1.94, "electronic_permittivity": 3.77, "refractive_index_at_589_nm": 1.97, "refractive_index_at_589_nm_by_polarisation": {"at 8° from a": 1.93, "along b": 1.95, "nearly perpendicular to the ab plane": 2.03}, "birefringence_at_long_wavelengths": 0.096, "birefringence_at_589_nm": 0.107, "abbe_number": 48, "onset_of_direct_absorption_at_1_per_μm_eV": 5.89, "onset_above_band_gap_eV": 0.11, "onset_of_direct_absorption_at_10_per_μm_eV": 6.59, "direct_absorption_at_589_nm_per_μm": 0, "efficiency_of_an_ideal_solar_cell_0.5_μm_thick_by_direct_absorption_percent": 0.0}, "structure": {"cell": {"a": 5.252, "b": 4.674, "c": 5.253, "beta": 119.66}, "sites": [["Si", "2a", 0.1746, 0, 0.1754], ["P", "2a", 0.4921, 0.4924, 0.1643], ["N", "2a", 0.1667, 0.3537, 0.0698], ["N", "2a", 0.273, 0.9318, 0.5176], ["N", "2a", 0.4145, 0.8385, 0.0685]], "relaxed_in": "r²SCAN", "starting_structure": "a calculated one from the Materials Project"}, "ground_state": {"method": "r²SCAN", "program": "dft", "energy_above_hull_meV_per_atom": 10, "magnetic_order": "none"}, "notes_on_the_results": {"notes": ["Every transition is moved up by 0.87 eV, which makes the least direct gap 5.88 eV, as in HSE06. The band gap in HSE06 is 5.78 eV, and without phonons nothing is absorbed between the two.", "The transition across r²SCAN's least direct gap, at a point near k = (0.07, 0.44, −0.06), is weak: its Kane energy 2|p|²/m is 0.60 eV, as a mean over polarisations. The first transition at that point whose mean Kane energy is 1 eV or more lies 1.70 eV higher.", "Some polarisation reaches 1 per μm at 5.88 eV, and at 6.27 eV all of them do, a spread of 0.39 eV. The first polarisation lies nearly perpendicular to the ab plane and the last at 4° from a, 87° apart.", "Up to 13 eV, the mean ε₂, smoothed, has peaks of 4.3 at 8.9 eV, 4.7 at 9.7 eV, 4.8 at 10.6 eV and 5.5 at 12.5 eV.", "The onsets share the error of HSE06's gap. In our tests on crystals other than halides to which it gave 4 to 6 eV, HSE06 missed 14 measured band gaps by 0.4 eV on average, nearly always too narrow, and 28 edges of absorption by as much, either way."]}, "run_times": {"this_property": ["HSE06 single point with band energies (10 atoms, 48 k-points, bands at 5 k-points): 13 s on 16 vCPUs (AMD EPYC).", "r²SCAN single point with independent-particle optics, 2 runs (10 atoms, 150 k-points): 12 s (1 k-point for the optics, 18 empty bands) and 5.2 min (27 empty bands) on 4 vCPUs (AMD EPYC).", "Together these used 25 vCPU-minutes."]}}